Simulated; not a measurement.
{"formula": "Y2Bi", "space_group": "Pnma", "property": "Bader charges", "method": {"name": "r²SCAN+rVV10, with Bader's analysis of the density", "program": "our DFT code", "known_error": "In our tests on over 100 crystals, our DFT code's and VASP's mean charges of an element differed by 0.01 e in the median, and by about 0.3 e at most, in perchlorates, where our DFT code's match a calculation with all the electrons."}, "notes": ["Sites are numbered by element in the order of the structure's list, and are given only where an element's atoms differ by 0.05 e or more.", "A Bader charge is not an oxidation state: in a salt it's usually smaller, and in an alloy it also counts how the atoms share the space.", "Our own script averages the atoms' charges, and gives any maximum of the density on a bond between two like atoms of a non-metal or metalloid to those atoms.", "Electrons between the atoms, as in an electride, count as an atom's unless the density has a maximum there.", "The values leave out spin–orbit coupling.", "The remaining notes are on the crystal's structure and ground state.", "r²SCAN+rVV10 can give a metal moments that are too large, or that the real one lacks, and can choose the wrong order."], "caution": "The crystal's structure or ground state is in some doubt; see the notes after the results.", "structure": {"cell": {"a": 7.97, "b": 4.479, "c": 9.933}, "sites": [["Y", "4c", 0.0556, 0.25, 0.1766], ["Y", "4c", 0.1317, 0.25, 0.5589], ["Bi", "4c", 0.2313, 0.25, 0.8648]], "relaxed_in": "r²SCAN+rVV10", "starting_structure": "a calculated one from the Alexandria database"}, "values": {"mean_charges_e": {"Y": 1.06, "Bi": -2.13}, "charges_of_unlike_sites_e": {"Y1": 1.29, "Y2": 0.84}, "mean_basin_volumes_Å3": {"Y": 22.4, "Bi": 43.9}}, "ground_state": {"method": "r²SCAN+rVV10", "program": "our DFT code", "energy_above_hull_meV_per_atom": 47, "magnetic_order": "ferromagnetic"}, "notes_on_the_results": {"notes": ["The remaining notes are on the crystal's structure and ground state.", "Another structure of this formula, one from OQMD in space group P4/nmm, lies 46 meV per atom below the crystal."]}, "run_times": {"this_property": ["Our DFT code, r²SCAN+rVV10 single point with Bader charges (12 atoms, 280 k-points, spin-polarised): 57 s on 16 vCPUs (Intel Xeon)."]}}